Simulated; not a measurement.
{"formula": "Tl2TcClF5", "space_group": "I4mm", "property": "magnetic ground state among collinear orders", "method": {"name": "r²SCAN", "program": "dft", "known_error": "On insulators without a U in our tests, it told rightly whether a magnet has a net moment or is an antiferromagnet in 124 of 135, missed measured ordered moments by 0.4 μB on average, and gave an order to 9 of 22 that really have none. Its competing phases and elements may have used any of our builds. Put on one zero, their energies agreed within 0.13 meV per atom in nine of ten, but about one magnetic run in fifty ended in another state."}, "notes": ["The moments are spins alone, and a site's is that within a sphere whose radius is about 0.4 of its atom's shortest bond. That holds only a third to three quarters of a 4d or 5d ion's spin.", "A label such as F1 counts that element's sites, in the structure's order.", "The values with spin–orbit coupling rest on a further run, with no atom moved and the spins started along c. All the others leave it out.", "With spin–orbit coupling a gap in r²SCAN is usually too narrow, so it needn't be nearer the real one than the gap without."], "caution": "Some of these results are doubtful; see the notes after them.", "structure": {"cell": {"a": 6.467, "c": 8.357}, "sites": [["Tl", "4b", 0, 0.5, 0], ["Tc", "2a", 0, 0, 0.2481], ["Cl", "2a", 0, 0, 0.9665], ["F", "2a", 0, 0, 0.4794], ["F", "8c", 0.2124, 0.2124, 0.2501]], "relaxed_in": "r²SCAN", "starting_structure": "a calculated one from the Alexandria database"}, "values": {"magnetic_order": "antiferromagnetic", "kind_of_order_is_decided_in_this_method": true, "net_moment_μB_per_formula_unit": 0.0, "site_moments_μB": {"Tc": [1.68, -1.68], "Cl": [0.04, -0.04], "F1": [0.07, -0.07], "F2": [0.07, -0.07]}, "with_spin_orbit": {"sizes_of_spin_moments_μB": {"Tc": 1.68}}, "without_it_on_the_same_k_points": {"sizes_of_spin_moments_μB": {"Tc": 1.68}}, "list_of_orders": [{"order": "the ground state's order (spins opposed in all of the Tc–Tc pairs at 6.19 Å and none at 6.47 Å)", "energy_meV_per_magnetic_atom": -1.7}, {"order": "spins opposed in half of the Tc–Tc pairs at 6.19 Å and all at 6.47 Å", "energy_meV_per_magnetic_atom": -1.1}, {"order": "spins opposed in half of the Tc–Tc pairs at 6.19 Å and half at 6.47 Å", "energy_meV_per_magnetic_atom": -1.0}, {"order": "parallel spins", "energy_meV_per_magnetic_atom": 0}]}, "ground_state": {"method": "r²SCAN", "program": "dft", "energy_above_hull_meV_per_atom": 34}, "notes_on_the_results": {"notes": ["By their coarse meshes of k-points, the list's energies can be several meV off.", "Spins are opposed in all of the Tc–Tc pairs at 6.19 Å and in none at 6.47 Å. The spins form alternating (001) layers, 4.2 Å apart. With its spins parallel, the net moment is 3.00 μB per formula unit, which counts the spin outside the spheres too.", "This is the lowest state found from five collinear starts. The list's distances and energies, per Tc, are from rougher runs with fewer k-points, on the structure relaxed from parallel spins. With the full k-points, and relaxed only where that promised a gain, this state lies 1.7 meV per Tc below parallel spins. Relaxing this order promised next to no gain, so its structure is the one to which the parallel start relaxed. The list leaves out the state without moments, which lies at +1979.", "Without a U, the gap in r²SCAN of a compound with moments on an open d shell can be several times too narrow."]}}